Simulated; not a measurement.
{"formula": "Ba2V2O5", "space_group": "P4/mmm", "property": "optical response and colour of a metal", "method": {"name": "r²SCAN+U (U = 1 eV on V)", "program": "dft", "known_error": "In our tests on 21 metals, its reflectance near 633 nm missed the measured one by 4 percentage points in the median, but by 19 to 28 in copper, TiN and AuAl₂, and in an earlier test by 38 in VN."}, "notes": ["The spectrum is that of independent particles, without local fields or spin–orbit coupling. The free electrons' damping isn't calculated, but taken as 0.1 eV. The transitions between bands are smeared by 0.1 eV, and their lifetimes, which would smooth peaks and dips, are left out.", "A reflectance is a flat surface's at normal incidence, and the colour is that of its mirror reflection in daylight. They and ε are means over polarisations. The film is free-standing and has that mean ε, and the sunlight is AM1.5G. The sphere is far smaller than the wavelength, and a value for a range is a mean over photon energy. The dip is the lowest clear local minimum from 390 to 750 nm, and its place is only rough.", "These are the figures of the magnetic order that is given, and can change much with that order. The plasma energy and colour can be far off if the moments are false.", "The remaining notes are on the crystal's structure and ground state.", "r²SCAN+U can choose the wrong magnetic order, or give one to a crystal that really has none."], "caution": "Some of these results are doubtful; see the notes after them.", "structure": {"cell": {"a": 3.963, "c": 8.208}, "sites": [["Ba", "1a", 0, 0, 0], ["Ba", "1b", 0, 0, 0.5], ["V", "2h", 0.5, 0.5, 0.2369], ["O", "1c", 0.5, 0.5, 0], ["O", "4i", 0, 0.5, 0.2685]], "relaxed_in": "r²SCAN+U (U = 1 eV on V)", "starting_structure": "a calculated one from the Materials Project"}, "values": {"unscreened_plasma_energy_of_free_electrons_eV": null, "polarisation_of_plasmon_and_onset": "none, as they are those of the mean ε", "lowest_plasmon_eV": null, "interband_onset_eV": null, "reflectance_percent": {"450 nm": 21, "550 nm": 16, "633 nm": 13, "650 nm": 12}, "permittivity_at_633_nm": {"ε1": 4.4, "ε2": 0.54}, "dip_in_reflectance": {"wavelength_nm": 690, "reflectance_percent": 12}, "interband_ε2": {"0.5 eV": 13, "0.75 eV": 5.5, "1 eV": 2.8, "1.25 eV": 1.9, "1.5 eV": 1.4, "2 eV": 0.45, "3 eV": 2.7, "5 eV": 2.3}, "colour_CIELAB": {"L*": 47, "a*": -4, "b*": -9, "C*": 10}, "sunlight_absorbed_by_an_opaque_piece_percent": 83, "daylight_through_a_10_nm_film_percent": 89, "width_of_hyperbolic_range_eV": 0.0, "absorption_of_a_small_sphere_in_water_um2_per_um3": {"400 to 700 nm": 4.1, "700 to 1350 nm": 5.4}, "mean_interband_ε2_from_800_to_2500_nm": 4.3}, "ground_state": {"method": "r²SCAN+U", "program": "dft", "energy_above_hull_meV_per_atom": 105, "magnetic_order": "antiferromagnetic"}, "notes_on_the_results": {"notes": ["In this method it is a semimetal, whose few free carriers depend on how the Fermi level is smeared. Their plasma energy comes out about 0.7 eV (0.8 across c and 0.5 along c), which is too rough to count as a value, and the plasmon gets none either.", "Up to 8 eV, the mean ε₂ of the transitions between bands has local peaks of 13 at 0.5 eV, 4.8 at 3.7 eV and 4.3 at 7.4 eV. It is already over 1 at 0.3 eV, the lowest energy that is looked at, so no onset is given. But it falls under 1 higher up. Counting only energies below 5 eV, it stays there longest from 1.79 eV, and that stretch ends at 2.47 eV.", "Between 0.5 and 5 eV, a small sphere of it in water absorbs with its most prominent peak at 3.82 eV, where its cross-section for each volume is 26 μm² per μm³ and ε is 2.0 + 4.3i for the polarisation that absorbs most. The sphere's plasmon needs ε₁ near −3.5 and a small ε₂.", "From 0.59 eV to 0.83 eV, ε₁ is negative for one polarisation and positive for another. But to count as hyperbolic it has to be larger in size than ε₂ in both, and no such range is 0.05 eV wide. Within that stretch it comes nearest at 0.68 eV, where ε is −1.8 + 9.9i across c and 3.5 + 3.1i along c.", "The remaining notes are on the crystal's structure and ground state.", "Another structure of this formula, one from the Materials Project in space group Cmme, lies 10 meV per atom below the crystal.", "The lowest calculated mixture of competing phases rests on the fitted energy of V, with which that metal's compounds are usually off by 0.1 eV for each of its atoms, and seldom by over 0.3. Alloys and other metal-rich compounds of V are left out in r²SCAN+U, and one of them might lower the mixture.", "The crystal comes out as a metal with its U, which suits insulators: a U favours moments, and an order of charges or orbitals that would open a gap can be missed."]}, "run_times": {"this_property": ["r²SCAN+U single point with independent-particle optics (9 atoms, 648 k-points, 61 empty bands, spin-polarised): 59 min on 4 vCPUs (AMD EPYC)."]}}